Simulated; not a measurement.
{"formula": "BaMg3Zn", "space_group": "P6_3/mmc", "property": "optical response and colour of a metal", "method": {"name": "r²SCAN", "program": "dft", "known_error": "In our tests on 21 metals, its reflectance near 633 nm missed the measured one by 4 percentage points in the median, but by 19 to 28 in copper, TiN and AuAl₂, and in an earlier test by 38 in VN."}, "notes": ["The spectrum is that of independent particles, without local fields or spin–orbit coupling. The free electrons' damping isn't calculated, but taken as 0.1 eV. The transitions between bands are smeared by 0.1 eV, and their lifetimes, which would smooth peaks and dips, are left out.", "A reflectance is a flat surface's at normal incidence, and the colour is that of its mirror reflection in daylight. They and ε are means over polarisations. The film is free-standing and has that mean ε, and the sunlight is AM1.5G. The sphere is far smaller than the wavelength, and a value for a range is a mean over photon energy. The dip is the lowest clear local minimum from 390 to 750 nm, and its place is only rough.", "The lowest plasmon is taken as the first energy at which ε₁ rises through zero with an ε₂ under 2, or under 5 if that zero is sharp. The strongest peak of energy loss can lie far higher. Over 8 eV ε₁ often grazes zero, so the plasmon can be many eV wide, and another zero could have counted. Its energy hasn't been tested against measurement."], "structure": {"cell": {"a": 7.229, "c": 6.143}, "sites": [["Ba", "2c", "1/3", "2/3", 0.25], ["Mg", "6h", 0.8194, 0.6388, 0.25], ["Zn", "2a", 0, 0, 0]], "relaxed_in": "r²SCAN", "starting_structure": "a calculated one from the Alexandria database"}, "values": {"unscreened_plasma_energy_of_free_electrons_eV": 3.67, "least_unscreened_plasma_energy_over_polarisations_eV": 3.5, "polarisation_of_plasmon_and_onset": "along c", "lowest_plasmon_eV": 9.61, "interband_onset_eV": null, "reflectance_percent": {"450 nm": 62, "550 nm": 60, "633 nm": 60, "650 nm": 60}, "permittivity_at_633_nm": {"ε1": -7.1, "ε2": 18}, "dip_in_reflectance": {"wavelength_nm": 740, "reflectance_percent": 58}, "interband_ε2": {"0.5 eV": 57, "0.75 eV": 49, "1 eV": 31, "1.25 eV": 24, "1.5 eV": 19, "2 eV": 17, "3 eV": 8.3, "5 eV": 3.0}, "plasmonic_quality_−ε1/ε2_at_633_nm": 0.4, "colour_CIELAB": {"L*": 82, "a*": -1, "b*": -2, "C*": 2}, "sunlight_absorbed_by_an_opaque_piece_percent": 36, "daylight_through_a_10_nm_film_percent": 26, "width_of_hyperbolic_range_eV": 0.0, "absorption_of_a_small_sphere_in_water_um2_per_um3": {"400 to 700 nm": 19, "700 to 1350 nm": 6.0}, "mean_interband_ε2_from_800_to_2500_nm": 35}, "ground_state": {"method": "r²SCAN", "program": "dft", "energy_above_hull_meV_per_atom": 102, "magnetic_order": "none"}, "notes_on_the_results": {"notes": ["The free electrons' plasma energy is 3.67 eV (3.5 across c and 4.0 along c). The plasmon is given for light polarised along c, where the crystal conducts best. With the transitions between bands, the lowest plasmon lies at 9.61 eV, where that polarisation's ε₁ rises through zero and ε₂, with the free electrons' part, is 0.23.", "For light polarised along c, the ε₂ of the transitions between bands is already over 1 at 0.3 eV, the lowest energy that is looked at, so no onset is given. A clear window, in which it stays under 1 just above the plasmon, is looked for only where the plasmon lies under 5 eV.", "At 633 nm, by axis, ε is −9.5 + 19i across c and −2.3 + 15i along c. Depending on the polarisation, it reflects 64% across c and 52% along c, a contrast of 12 points.", "The absorption of a small sphere of it in water has no strong, clear peak between 0.5 and 5 eV, but rises to 180 μm² per μm³ by 5 eV. The sphere's plasmon needs ε₁ near −3.5 and a small ε₂."]}, "run_times": {"this_property": ["r²SCAN single point with independent-particle optics (10 atoms, 252 k-points, 140 bands, k·p interpolation between the k-points): 45 s on 4 vCPUs (AMD EPYC)."]}}